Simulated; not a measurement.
{"title": "HI breaking the Si–Si dimer bond of (*Si)₂(*SiI)SiI, on Si(100)-(2×1), with one I on each dimer atom", "sort": "cleavage of a dimer bond", "process": "chemical etching, by neutral molecules or atoms in a vacuum, with no ions, light or solvent", "equation": "(*Si)₂(*SiI)SiI + HI(g) → (*Si)₂SiI₂ + *SiHI", "notation": "A star marks an atom that is bound to the rest of the solid, a dot a dangling bond, and (g) one molecule or atom in the gas.", "surface": "Si(100)-(2×1), with one I on each dimer atom. It was made from the H-ended face, with I in place of each H.", "molecules": ["HI, hydrogen iodide"], "series": [{"series": "A molecule breaks one of a surface atom's bonds (the proton's relay: none; the surface: Si(100)-(2×1), with one I on each dimer atom; the site: 1; the bond: to *SiI (a dimer bond); the atom's end groups: I; the atom's bonds to the solid: 3)", "what_changes": "the etchant", "here": "HI"}, {"series": "A molecule breaks one of a surface atom's bonds (the etchant: HI; the proton's relay: none; the surface: Si(100)-(2×1), with one I on each dimer atom; the site: 1; the atom's end groups: I; the atom's bonds to the solid: 3; the kind of bond: one to the solid)", "what_changes": "the bond", "here": "to *SiI (a dimer bond)"}, {"series": "A molecule breaks one of a surface atom's bonds (the etchant: HI; the proton's relay: none; the atom's end groups: I; the atom's bonds to the solid: 3; the kind of bond: one to the solid)", "what_changes": "the surface and its site, and where an atom has unlike bonds the one that breaks", "here": "Si(100)-(2×1), with one I on each dimer atom; site 1; (*Si)₂(*SiI)SiI; bond to *SiI (a dimer bond)"}, {"series": "A molecule breaks one of a surface atom's bonds (the etchant: HX; the proton's relay: none; the surface: Si(100)-(2×1), with one X on each dimer atom; the site: 1; the bond: to *SiX (a dimer bond); the atom's end groups: X; the atom's bonds to the solid: 3)", "what_changes": "the halogen X", "here": "I"}], "method": {"slab": "The slab was cut from the bulk crystal, with 7 atomic layers and an H-capped back. The lowest 2 layers and their H are held. For this record DFT relaxed all but the 32 held atoms of the slab's 80 (Si₅₆H₁₆I₈), in a periodic cell of 10.87 by 10.87 Å at 90° (1.18 nm²) that is 27.5 Å high.", "dft": "Plane-wave PAW DFT, with a cutoff of 510 eV (around which the plane waves fade out), a 2×2 mesh of k-points shifted from Γ by 0.5 and 0.5 of a step, Gaussian smearing of 0.01 eV and a dipole correction. Each gas is one molecule in a box, at the same cutoff. Structures were converged on r²SCAN+rVV10's own forces, to 0.03 eV/Å unless a doubt says otherwise, by our optimiser, in which a learned potential only chooses the next point. Each energy is then a single point with a search for lower electronic states, magnetic ones included. The values in HSE06-D3(BJ), rev-vdW-DF2 and RPBE are such single points on r²SCAN+rVV10's structures, and not those methods' own minima or saddles. RPBE has no dispersion term, so can put a state that dispersion binds, as it does a large adsorbed molecule, far too high.", "search": "Paths were searched with the potential PET-MAD (PET-MAD-S 1.6, learned from r²SCAN without spin), with D3(BJ) added. From 1 choice of reacting atoms it relaxed 112 poses with the bonds half made, tried to climb from 16 of them to saddles, and drove the bonds from 10 other starts, and found 5 paths, repeats included. 2 of the lowest paths were then tried in DFT. The record gives one that runs downhill from the gas if there is one, and otherwise the lowest, preferring those without side reactions. Each saddle has a negative curvature in DFT, and was followed down on both sides. A lower path, or another reaction altogether, may exist. Any barrier between the gas and the path's start wasn't searched for in DFT. Beside those counts, a second search from 34 new starts, with another learned potential, offered DFT one further path. The path that is given came from it. The lowest product was also sought by a second search, from new starts.", "clusters": "A value “on a cluster” is the slab's in HSE06-D3(BJ), plus the named method's less HSE06-D3(BJ)'s on H17I5Si11, which is cut from each structure around the reacting atoms, with H on its 16 cut bonds. A gas is its own cluster. Those runs are the DFT code's, all-electron and scalar-relativistic, with the functionals in x2c-TZVPPall with added diffuse functions, and with no counterpoise correction. Whatever the cluster leaves out, such as most of a molecule's binding by dispersion, stays the hybrid's. As a test of the cut, the change from r²SCAN+rVV10 to HSE06-D3(BJ) in the barrier differs by 0.15 eV between cluster and slab, or 7% of that value.", "zero_point_terms": "They are harmonic, from the vibrations of 10 atoms at and around the reacting bonds, with all the others held.", "warnings": "The optimiser's points go through the program's interface for dynamics, which can warn of a trajectory's energy whenever the search jumps to an unrelated structure. A real change of electronic state at a given structure shows against its single point, and is then listed as a doubt."}, "known_errors": ["Where 17 saddles from the same search were set against experiments, mostly for small molecules on silicon and metals, r²SCAN+rVV10's energy from the gas was off by 0.38 eV on average (70% of their mean size), and too low in 16. Against seven measured activation energies of eliminations from silanes, halodisilanes and germanes in the gas, r²SCAN+rVV10 with zero-point terms was off by 0.18 eV on average (8%), and missed our mark on the changes between like reactions (0.28 eV off, or about 100% of their mean size). On those molecules ωB97M-V (7%) and CCSD(T) (5%) met our marks. The highest step of one atom's removal didn't predict the measured activation energies of eight whole etches of Si and SiO₂, and missed our mark. Three of those, all by halogens or their atoms, had a stage for which no path to a stable product was found, and the other five were off by 0.8 eV on average (about 80%).", "In a random 44 steps with a whole barrier, a harder search from another seed moved that by a mean 0.04 eV (3%), and lowered no highest saddle by over 0.05 eV, but in two it found only a barrier 0.3 or 0.5 eV (5 or 48%) higher. Of eight with a partial or stray path, it lowered one by 1.05 eV (75% of those barriers' mean). Of 11 with no barrier, it gave a saddle in one. ", "Energies are electronic ones, extrapolated to no smearing, with no zero-point, thermal or entropy terms and no spin–orbit coupling. They hold for this slab and coverage, and the slab's size wasn't varied for this case."], "doubts": ["This face is ideally flat, whereas an etched wafer is rougher.", "Some of these results are doubtful; see the notes after them."], "reacting_bonds": {"mechanism_searched": "The reacting Si atom gains I, and the Si atom from which it parts gains H.", "site_and_mechanism": "directly", "bonds_to_form": ["Si49–I81", "Si52–H82"], "bonds_to_break": ["I81–H82", "Si49–Si52"]}, "outcome": "Two saddles were found on the path.", "values": [{"quantity": "barrier", "definition": "The energy of saddle 2 less that of the path's start. It's the path's largest rise from a minimum to a later saddle.", "eV": {"r²SCAN+rVV10": 2.36, "HSE06-D3(BJ)": 2.31, "rev-vdW-DF2": 2.15, "RPBE": 2.79, "ωB97M-V on a cluster": 2.64}, "agreement": "The slab's 3 methods with dispersion span 0.21 eV, or 9% of r²SCAN+rVV10's value.", "zero_point_term_to_add_eV": {"r²SCAN+rVV10": 0.02}}, {"quantity": "saddle's energy from the gas", "definition": "The energy of saddle 2 less that of the reactants apart. It's negative where the saddle lies below the gas's level.", "eV": {"r²SCAN+rVV10": 2.13, "HSE06-D3(BJ)": 2.01, "rev-vdW-DF2": 1.94, "RPBE": 2.83, "ωB97M-V on a cluster": 2.4}, "agreement": "The slab's 3 methods with dispersion agree on the sign, and span 0.19 eV, or 9% of r²SCAN+rVV10's value. RPBE, without dispersion, has the same sign as r²SCAN+rVV10.", "zero_point_term_to_add_eV": {"r²SCAN+rVV10": 0.04}}, {"quantity": "reverse barrier", "definition": "The energy of saddle 1 less that of intermediate 1. It's the largest such rise on the way back from the path's end. Each method takes its own largest such value, among the sound states that it calculated, so in HSE06-D3(BJ) it's from the path's end to saddle 2.", "eV": {"r²SCAN+rVV10": 1.01, "HSE06-D3(BJ)": 0.84, "rev-vdW-DF2": 1.02, "RPBE": 1.31, "ωB97M-V on a cluster": null}, "agreement": "The slab's 3 methods with dispersion span 0.18 eV, or 18% of r²SCAN+rVV10's value.", "zero_point_term_to_add_eV": {"r²SCAN+rVV10": 0.01}}, {"quantity": "largest rise", "definition": "Each method's own largest rise from one state to a later one, between the reactants and the products, among the states that it calculated. In r²SCAN+rVV10 it's from the path's start to saddle 2.", "eV": {"r²SCAN+rVV10": 2.36, "HSE06-D3(BJ)": 2.31, "rev-vdW-DF2": 2.15, "RPBE": 2.83, "ωB97M-V on a cluster": 2.64}, "agreement": "The slab's 3 methods with dispersion span 0.21 eV, or 9% of r²SCAN+rVV10's value.", "zero_point_term_to_add_eV": {"r²SCAN+rVV10": 0.02}}, {"quantity": "adsorption energy", "definition": "The energy of the path's start less that of the reactants apart. It's negative where the gas binds, before it reacts. Only places near the reacting sites were searched.", "eV": {"r²SCAN+rVV10": -0.23, "HSE06-D3(BJ)": -0.3, "rev-vdW-DF2": -0.21, "RPBE": 0.04, "ωB97M-V on a cluster": -0.24}, "agreement": "The slab's 3 methods with dispersion agree on the sign, and span 0.09 eV, or 39% of r²SCAN+rVV10's value. RPBE, without dispersion, has the opposite sign to r²SCAN+rVV10.", "zero_point_term_to_add_eV": {"r²SCAN+rVV10": 0.02}}, {"quantity": "reaction energy", "definition": "The energy of the path's end less that of the reactants apart. It's negative where the step releases energy. The product is the minimum in which this path ends, and may not be the lowest.", "eV": {"r²SCAN+rVV10": 1.52, "HSE06-D3(BJ)": 1.17, "rev-vdW-DF2": 1.39, "RPBE": 2.53, "ωB97M-V on a cluster": 1.3}, "agreement": "The slab's 3 methods with dispersion agree on the sign, and span 0.35 eV, or 23% of r²SCAN+rVV10's value. RPBE, without dispersion, has the same sign as r²SCAN+rVV10.", "zero_point_term_to_add_eV": {"r²SCAN+rVV10": 0.06}}], "rate_constants": {"about": "log₁₀ of rates in s⁻¹ over one saddle at one site, by harmonic transition-state theory. Each takes its method's energies, and r²SCAN+rVV10's quantum vibrations of the atoms that the zero-point terms cover, with those under 50 cm⁻¹ raised to that. The spread is that of the methods with dispersion. It isn't the whole error, since tunnelling, other paths, anharmonic motion and the other atoms' entropy are left out. None is given where a barrier is too low for the theory, or from a molecule that the method binds by under 3kT. They haven't been checked against measurements, and aren't rates of growth or etching.", "tables": [{"of": "From the gas over saddle 2. It's for a free site and an ideal gas at 1 Torr, and holds while adsorbed molecules mostly desorb again. None is given where they would mostly fill the site.", "rates": [{"celsius": 25, "log10_per_second": {"r²SCAN+rVV10": -35.0, "HSE06-D3(BJ)": -33.0, "rev-vdW-DF2": -31.7, "RPBE": -46.8, "ωB97M-V on a cluster": -39.5}, "spread_in_decades": 7.8}, {"celsius": 250, "log10_per_second": {"r²SCAN+rVV10": -19.2, "HSE06-D3(BJ)": -18.1, "rev-vdW-DF2": -17.4, "RPBE": -26.0, "ωB97M-V on a cluster": -21.8}, "spread_in_decades": 4.4}, {"celsius": 600, "log10_per_second": {"r²SCAN+rVV10": -10.8, "HSE06-D3(BJ)": -10.1, "rev-vdW-DF2": -9.7, "RPBE": -14.8, "ωB97M-V on a cluster": -12.3}, "spread_in_decades": 2.6}]}, {"of": "From the path's start over saddle 2. The molecule can desorb instead, so this doesn't rank gases by how readily they react.", "rates": [{"celsius": 25, "log10_per_second": {"r²SCAN+rVV10": -28.7, "HSE06-D3(BJ)": -27.9, "rev-vdW-DF2": -25.2, "RPBE": null, "ωB97M-V on a cluster": -33.4}, "spread_in_decades": 8.2}, {"celsius": 250, "log10_per_second": {"r²SCAN+rVV10": -11.6, "HSE06-D3(BJ)": -11.2, "rev-vdW-DF2": -9.6, "RPBE": null, "ωB97M-V on a cluster": -14.3}, "spread_in_decades": 4.7}, {"celsius": 600, "log10_per_second": {"r²SCAN+rVV10": null, "HSE06-D3(BJ)": -2.3, "rev-vdW-DF2": null, "RPBE": null, "ωB97M-V on a cluster": null}}]}, {"of": "Backwards from intermediate 1 over saddle 1. In HSE06-D3(BJ) another of the path's rises is larger, so there the step can be slower than this.", "rates": [{"celsius": 25, "log10_per_second": {"r²SCAN+rVV10": -4.5, "HSE06-D3(BJ)": -0.8, "rev-vdW-DF2": -4.6, "RPBE": -9.6}, "spread_in_decades": 3.8}, {"celsius": 250, "log10_per_second": {"r²SCAN+rVV10": 3.0, "HSE06-D3(BJ)": 5.1, "rev-vdW-DF2": 2.9, "RPBE": 0.1}, "spread_in_decades": 2.2}, {"celsius": 600, "log10_per_second": {"r²SCAN+rVV10": 6.9, "HSE06-D3(BJ)": 8.2, "rev-vdW-DF2": 6.9, "RPBE": 5.2}, "spread_in_decades": 1.3}]}]}, "notes": ["Where two minima follow each other on the path, the saddle between them wasn't located. They can differ in conformation or in bonding.", "HSE06-D3(BJ)'s values, and those on a cluster that build on them, are less sure, since the program warned of saddle 1 (dispersion reference change).", "ωB97M-V on a cluster gave no energy for saddle 1. Its cluster would reach round the periodic cell."], "states": {"about": "All of these are r²SCAN+rVV10's, unless a key names another method. An atom's number is its place in the cell, and a bonded neighbour is any atom within about 1.3 times the sum of the covalent radii, which at a saddle can be a mere contact. Energies count from the surface before the step, with any arriving gas far away. An imaginary wavenumber is from DFT's curvature along a direction that the optimiser's model gave, so its size is a lower limit. Stiff vibrations are the harmonic ones above 1300 cm⁻¹, of the atoms around the reacting bonds alone. Bader's charges are left out where their basins were doubtful, and on a slab with covalent bonds between like atoms, where their signs can mislead. Löwdin's are on another scale, and are too positive by the electrons that their orbitals miss, as their mean shows. Atoms' moments are Hirshfeld's. A slab's gap and edges are those of the whole thin slab at its k-points, surface states and underside included, so they aren't the material's own. Those points omit Γ, so they can overstate even the slab's gap, and serve only to compare states. Where a molecule has no bound empty level, its LUMO is a state of its box. The dipole is the whole cell's, and is positive where its positive end is on top.", "in_order": [{"state": "the surface before the step", "is": "a minimum", "lengths_Å": {"Si49–Si52": 2.41}, "bonded_neighbours_Å": {"Si49": "Si48 2.33, Si41 2.33, Si52 2.41, I73 2.45", "Si52": "Si44 2.38, Si43 2.38, Si49 2.41, I76 2.46"}, "loewdin_charges_e": {"Si49": 0.17, "Si52": 0.17, "mean of all atoms": 0.04}, "gap_eV": {"r²SCAN+rVV10": 1.4, "HSE06-D3(BJ)": 1.84}, "band_edges_from_the_vacuum_eV": {"r²SCAN+rVV10": {"highest_filled": -5.54, "lowest_empty": -4.14}, "HSE06-D3(BJ)": {"highest_filled": -5.84, "lowest_empty": -4.0}}, "dipole_e_Å": -0.29}, {"state": "the arriving gas", "is": "a molecule of HI", "lengths_Å": {"I81–H82": 1.61}, "stiff_vibrations_per_cm": [2322], "bonded_neighbours_Å": {"I81": "H82 1.61", "H82": "I81 1.61"}, "loewdin_charges_e": {"I81": -0.04, "H82": 0.11, "mean of all atoms": 0.04}, "homo_lumo_gap_eV": {"r²SCAN+rVV10": 5.62, "HSE06-D3(BJ)": 6.19}}, {"state": "the path's start", "is": "a minimum", "energy_eV": -0.23, "lengths_Å": {"Si49–I81": 6.27, "Si52–H82": 4.51, "I81–H82": 1.62, "Si49–Si52": 2.41}, "stiff_vibrations_per_cm": [2182], "bonded_neighbours_Å": {"Si49": "Si48 2.38, Si41 2.38, Si52 2.41, I73 2.46", "Si52": "Si44 2.33, Si43 2.33, Si49 2.41, I76 2.46", "I81": "H82 1.62", "H82": "I81 1.62"}, "loewdin_charges_e": {"Si49": 0.17, "Si52": 0.17, "I81": -0.06, "H82": 0.09, "mean of all atoms": 0.04}, "gap_eV": {"r²SCAN+rVV10": 1.4, "HSE06-D3(BJ)": 1.84}, "dipole_e_Å": -0.43}, {"state": "saddle 1", "is": "a saddle", "energy_eV": 2.04, "lengths_Å": {"Si49–I81": 4.85, "Si52–H82": 1.49, "I81–H82": 2.85, "Si49–Si52": 2.93}, "angles_deg": {"H82–I81–Si49": 28, "Si52–Si49–I81": 60, "I81–H82–Si52": 153, "Si49–Si52–H82": 65}, "imaginary_wavenumber_per_cm": 119, "stiff_vibrations_per_cm": [2116], "bonded_neighbours_Å": {"Si49": "Si41 2.33, Si48 2.34, Si52 2.93, I73 2.44", "Si52": "H82 1.49, Si43 2.34, Si44 2.34, Si49 2.93, I76 2.50", "I81": "I73 3.19", "H82": "Si52 1.49"}, "loewdin_charges_e": {"Si49": 0.13, "Si52": 0.19, "I81": -0.29, "H82": -0.03, "mean of all atoms": 0.04}, "moments_muB": {"cell": 0.0, "I81": -0.46, "Si49": 0.28, "I73": -0.16}, "gap_eV": {"r²SCAN+rVV10": 0.56, "HSE06-D3(BJ)": 0.96}, "dipole_e_Å": -0.58, "other_bonds_since_the_reactants": "I73–I81 formed"}, {"state": "intermediate 1", "is": "a minimum", "energy_eV": 1.04, "lengths_Å": {"Si49–I81": 5.57, "Si52–H82": 1.57, "I81–H82": 5.35, "Si49–Si52": 3.39}, "stiff_vibrations_per_cm": [1695], "bonded_neighbours_Å": {"Si49": "H82 1.82, Si41 2.40, Si48 2.41, I73 2.64, I78 3.11", "Si52": "H82 1.57, Si43 2.32, Si44 2.32, I76 2.41", "I81": "I73 2.95", "H82": "Si52 1.57, Si49 1.82"}, "loewdin_charges_e": {"Si49": 0.14, "Si52": 0.34, "I81": -0.34, "H82": -0.11, "mean of all atoms": 0.04}, "gap_eV": {"r²SCAN+rVV10": 1.02, "HSE06-D3(BJ)": 1.47}, "dipole_e_Å": -1.0, "other_bonds_since_the_reactants": "Si49–I78, Si49–H82 and I73–I81 formed"}, {"state": "intermediate 2", "is": "a minimum", "energy_eV": 1.04, "lengths_Å": {"Si49–I81": 5.83, "Si52–H82": 1.77, "I81–H82": 5.37, "Si49–Si52": 3.35}, "other_bonds_since_the_reactants": "Si49–H82 and I76–I81 formed"}, {"state": "saddle 2", "is": "a saddle", "energy_eV": 2.13, "lengths_Å": {"Si49–I81": 3.36, "Si52–H82": 1.66, "I81–H82": 3.2, "Si49–Si52": 3.26}, "angles_deg": {"H82–I81–Si49": 29, "Si52–Si49–I81": 80, "I81–H82–Si52": 119, "Si49–Si52–H82": 10}, "imaginary_wavenumber_per_cm": 61, "stiff_vibrations_per_cm": [1527], "bonded_neighbours_Å": {"Si49": "H82 1.66, Si41 2.33, Si48 2.36, I73 2.43", "Si52": "H82 1.66, Si43 2.31, Si44 2.36, I76 2.38", "I81": "I76 3.34", "H82": "Si49 1.66, Si52 1.66"}, "loewdin_charges_e": {"Si49": 0.27, "Si52": 0.28, "I81": -0.42, "H82": -0.09, "mean of all atoms": 0.04}, "gap_eV": {"r²SCAN+rVV10": 0.69, "HSE06-D3(BJ)": 1.07}, "dipole_e_Å": -0.55, "other_bonds_since_the_reactants": "I76–I81 formed"}, {"state": "the path's end", "is": "a minimum", "energy_eV": 1.52, "lengths_Å": {"Si49–I81": 2.51, "Si52–H82": 1.54, "I81–H82": 2.99, "Si49–Si52": 3.42}, "stiff_vibrations_per_cm": [1837], "bonded_neighbours_Å": {"Si49": "H82 1.89, Si41 2.36, Si48 2.38, I73 2.50, I81 2.51", "Si52": "H82 1.54, Si43 2.33, Si44 2.37, I76 2.46", "I81": "Si49 2.51", "H82": "Si52 1.54, Si49 1.89"}, "loewdin_charges_e": {"Si49": 0.3, "Si52": 0.32, "I81": -0.07, "H82": -0.12, "mean of all atoms": 0.04}, "gap_eV": {"r²SCAN+rVV10": 1.33, "HSE06-D3(BJ)": 1.8}, "dipole_e_Å": -0.25, "other_bonds_since_the_reactants": "Si49–H82 formed"}]}, "structures": {"about": "Positions in Å of the reacting groups and the atoms that hold them, with the vacuum along +z. The minima and saddles are r²SCAN+rVV10's. The slab is periodic in its plane, so two bonded atoms may be printed a cell apart.", "the path's start": "Si41 4.12 6.70 13.72; Si43 3.97 1.40 13.72; Si44 6.76 4.18 13.72; Si48 1.45 4.03 13.72; Si49 3.28 4.87 14.99; Si52 4.98 3.17 14.84; I73 3.09 5.04 17.44; I76 5.94 2.24 16.90; I81 3.91 2.49 20.76; H82 4.59 2.70 19.30", "saddle 1": "Si41 4.16 6.76 13.70; Si43 3.97 1.44 13.72; Si44 6.71 4.19 13.72; Si48 1.39 4.00 13.70; Si49 3.09 5.07 14.90; Si52 5.15 3.00 14.99; I73 2.89 5.29 17.32; I76 6.69 1.47 16.23; I81 4.70 3.44 19.17; H82 4.67 3.46 16.32", "saddle 2": "Si41 4.17 6.75 13.73; Si43 3.97 1.33 13.70; Si44 6.78 4.13 13.72; Si48 1.46 4.03 13.70; Si49 2.97 5.25 15.05; Si52 5.19 2.87 14.92; I73 1.52 6.76 16.29; I76 5.19 2.22 17.21; I81 3.79 5.05 18.30; H82 4.09 4.05 15.28", "the path's end": "Si41 4.09 6.83 13.85; Si43 4.04 1.33 13.66; Si44 6.77 4.10 13.80; Si48 1.47 3.97 13.78; Si49 2.77 5.39 15.18; Si52 5.11 2.91 15.00; I73 0.61 6.08 16.22; I76 4.75 2.33 17.36; I81 3.92 5.75 17.38; H82 4.06 4.03 14.94"}, "notes_on_the_results": {"doubts": ["The layer is crowded, with a I of the reacting atom 3.75 Å from another atom's, and the energies include that strain or its relief.", "Another proposed path, which might be lower, came to nothing in DFT. It reacted in another way first."]}, "run_times": ["r²SCAN+rVV10 relaxation, with the learned potential PET-MAD choosing the steps, 5 runs (80 to 82 atoms): 39 to 157 s each on 16 vCPUs (AMD EPYC, Intel Xeon, Intel Xeon 6975P-C).", "r²SCAN+rVV10 single point, with a search for lower electronic states, 17 runs (80 to 82 atoms): 71 to 525 s each on 16 vCPUs (AMD EPYC, Intel Xeon).", "search for the step's paths with the learned potential PET-MAD and D3(BJ) (82 atoms): 1,640 s on 16 vCPUs (AMD EPYC).", "starts for a second search with the learned potential PET-MAD and D3(BJ) (82 atoms): 328 s on 8 vCPUs (AMD EPYC).", "searches for saddles and their ends with a learned potential, and not DFT (82 atoms): 106 s on one shared H100.", "single points on a second search's paths with the learned potential PET-MAD and D3(BJ) (82 atoms): 21 s on 4 vCPUs (Intel Xeon).", "r²SCAN+rVV10 relaxation of a molecule in the DFT code, with the learned potential PET-MAD choosing the steps (2 atoms): 13 s on 8 vCPUs (AMD EPYC).", "r²SCAN+rVV10 single point of a molecule in the DFT code, with a search for lower electronic states (2 atoms): 13 s on 8 vCPUs (AMD EPYC).", "r²SCAN+rVV10 search for saddles and their ends in the DFT code, with the learned potential PET-MAD choosing the steps, 2 runs (82 atoms): 2,136 to 9,113 s each on 16 vCPUs (Intel Xeon).", "search for the lowest product with the learned potential PET-MAD and D3(BJ) (82 atoms): 176 s on 16 vCPUs (AMD EPYC).", "first guesses at the step's saddles with the learned potential PET-MAD and D3(BJ) (82 atoms): 295 s on 16 vCPUs (AMD EPYC).", "relaxations with a learned potential, and not DFT (82 atoms): 51 s on one shared H100.", "rev-vdW-DF2 single point of a molecule in the DFT code, with a search for lower electronic states (2 atoms): 24 s on 8 vCPUs (Intel Xeon).", "RPBE single point of a molecule in the DFT code, with a search for lower electronic states (2 atoms): 14 s on 8 vCPUs (AMD EPYC).", "HSE06-D3(BJ) single point of a molecule in the DFT code, with a search for lower electronic states (2 atoms): 24 s on 8 vCPUs (AMD EPYC).", "rev-vdW-DF2 single point, with a search for lower electronic states, 2 runs (80 to 82 atoms): 39 to 107 s each on 16 vCPUs (AMD EPYC).", "RPBE single point, with a search for lower electronic states, 2 runs (80 to 82 atoms): 28 to 192 s each on 16 vCPUs (AMD EPYC, Intel Xeon).", "HSE06-D3(BJ) single point, with a search for lower electronic states, 2 runs (80 to 82 atoms): 15 to 16 s each on one H100.", "rev-vdW-DF2 single points on 4 structures in the DFT code, with a search for lower electronic states (82 atoms): 719 s on 16 vCPUs (Intel Xeon).", "RPBE single points on 4 structures in the DFT code, with a search for lower electronic states (82 atoms): 674 s on 16 vCPUs (Intel Xeon).", "HSE06-D3(BJ) single points on 4 structures in the DFT code, with a search for lower electronic states (82 atoms): 62 s on one H100.", "r²SCAN+rVV10 force constants by finite differences in the DFT code, 6 runs (80 to 82 atoms): 356 to 3,118 s each on 16 vCPUs (AMD EPYC, Intel Xeon).", "r²SCAN+rVV10 force constants by finite differences in the DFT code (2 atoms): 43 s on 8 vCPUs (Intel Xeon).", "single points of a molecule or a capped cluster in HSE06-D3(BJ), ωB97M-V, r²SCAN+rVV10, in a triple-zeta basis, in the DFT code, 5 runs (31 to 33 atoms): 71 to 96 s each on 16 vCPUs (Intel Xeon, Intel Xeon Platinum 8488C).", "single points of a molecule or a capped cluster in HSE06-D3(BJ), ωB97M-V, r²SCAN+rVV10, in a triple-zeta basis, in the DFT code (2 atoms): 5 s on 8 vCPUs (AMD EPYC)."]}